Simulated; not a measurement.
{"formula": "Co2PdSe4", "space_group": "Fd-3m", "property": "plasma frequency and Fermi velocity", "method": {"name": "r²SCAN", "program": "The DFT code and BoltzTraP2 26.3.1", "known_error": "In our tests on 28 metals, its plasma frequencies missed the measured ones by 13% in the median and were mostly too high, most of all in the magnets Fe and FeSn, at 1.7 and 2.6 times the measured."}, "notes": ["BoltzTraP2 interpolated the bands from 511 irreducible k-points. The sums over the Fermi surface are at 300 K, without spin–orbit coupling. The plasma frequency is Drude's, unscreened. All electrons are taken to have one mean free path λ, which isn't calculated. Correlations that make electrons heavier are left out."], "caution": "The crystal's structure or ground state is in some doubt; see the notes after the results.", "values": {"plasma_frequency_eV": 2.66, "rms_fermi_velocity_1e5_m_per_s": 3.25, "resistivity_times_mean_free_path_1e-16_ohm_m2": 25.4}, "structure": {"origin_choice": 2, "cell": {"a": 10.06}, "sites": [["Co", "16c", 0, 0, 0], ["Pd", "8b", 0.375, 0.375, 0.375], ["Se", "32e", 0.2353, 0.2353, 0.2353]], "relaxed_in": "r²SCAN", "starting_structure": "a calculated one from the Alexandria database"}, "ground_state": {"method": "r²SCAN", "program": "dft", "energy_above_hull_meV_per_atom": 8, "magnetic_order": "none"}, "notes_on_the_results": {"notes": ["On their own k-mesh, these sums have 0.47 states per eV and atom at the Fermi level.", "The remaining notes are on the crystal's structure and ground state.", "Learned potentials relaxed some other structures of this formula and put them higher, and DFT didn't calculate them, so one may still be lower."]}, "run_times": {"this_property": ["r²SCAN single point with band energies, 2 runs (14 atoms, 6×6×6 k-mesh): 18 s (bands at 20 k-points) and 23 s (bands at 35 k-points) on 4 vCPUs (AMD EPYC).", "r²SCAN single point with band energies, 7 runs (14 atoms, 6×6×6 k-mesh): from 14 s (bands at 84 k-points) to 39 s (bands at 320 k-points) on 16 vCPUs (AMD EPYC), summing to 3.3 min.", "BoltzTraP2, band interpolation and Boltzmann transport, 5 runs (14 atoms, 6 bands): from 3 s (20 irreducible k-points) to 9 s (511 irreducible k-points) on 4 vCPUs (AMD EPYC), summing to 23 s.", "Together these used 57 vCPU-minutes."]}}